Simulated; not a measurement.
{"formula": "Cs2BaTa2O7", "space_group": "I4/mmm", "property": "electric field gradients and quadrupole couplings", "method": {"name": "r²SCAN", "program": "dft", "known_error": "In our tests on 74 crystals, 83 quadrupole couplings of various elements lay typically 10% from the measured ones, and within 25% four times in five, though small ones can be far off."}, "notes": ["The gradients are for atoms at rest. Vzz is the tensor's principal value of largest size. A coupling is the size of eQVzz/h, for the isotope's tabulated quadrupole moment Q (Stone, IAEA, INDC(NDS)-0833, 2021). A site's number counts its element's sites in the structure's order.", "Spin–orbit coupling is left out, which can move the gradients at and beside Ta. In our tests it moved some heavy elements' by next to nothing, and Bi's in Bi₂Se₃ by over half.", "The remaining notes are on the crystal's structure and ground state.", "The gap in r²SCAN is typically 20 to 30% too narrow, by our tests."], "structure": {"cell": {"a": 4.05, "c": 24.194}, "sites": [["Cs", "4e", 0, 0, 0.1914], ["Ba", "2a", 0, 0, 0], ["Ta", "4e", 0, 0, 0.4113], ["O", "2b", 0, 0, 0.5], ["O", "4e", 0, 0, 0.3351], ["O", "8g", 0, 0.5, 0.0824]], "relaxed_in": "r²SCAN", "starting_structure": "a calculated one from the Alexandria database"}, "values": {"sites": {"Cs": {"Vzz_1e21_V_per_m2": 7.73, "asymmetry": 0.0, "isotope": "133Cs", "quadrupole_coupling_size_MHz": 0.641, "highest_NQR_line_MHz": 0.137}, "Ba": {"Vzz_1e21_V_per_m2": 1.25, "asymmetry": 0.0, "isotope": "137Ba", "quadrupole_coupling_size_MHz": 7.14, "highest_NQR_line_MHz": 3.57}, "Ta": {"Vzz_1e21_V_per_m2": -20.8, "asymmetry": 0.0, "isotope": "181Ta", "quadrupole_coupling_size_MHz": 1592, "highest_NQR_line_MHz": 341}, "O1": {"Vzz_1e21_V_per_m2": 2.18, "asymmetry": 0.0, "Vzz_axis": "along c (towards a neighbouring Ta)", "isotope": "17O", "quadrupole_coupling_size_MHz": 1.35, "highest_NQR_line_MHz": 0.404}, "O2": {"Vzz_1e21_V_per_m2": -1.81, "asymmetry": 0.0, "Vzz_axis": "along c (towards a neighbouring Ta)", "isotope": "17O", "quadrupole_coupling_size_MHz": 1.12, "highest_NQR_line_MHz": 0.336}, "O3": {"Vzz_1e21_V_per_m2": 3.25, "asymmetry": 0.72, "Vzz_axis": "at right angles to c (towards a neighbouring Ta)", "isotope": "17O", "quadrupole_coupling_size_MHz": 2.01, "highest_NQR_line_MHz": 0.558}}}, "ground_state": {"method": "r²SCAN", "program": "dft", "energy_above_hull_meV_per_atom": 0, "magnetic_order": "none"}, "notes_on_the_results": {"notes": ["By Löwdin's projections, O1's p orbital along the axis of Vzz holds 1.65 electrons, and the two across it 1.69 each on average; O2's p orbital along the axis of Vzz holds 1.64 electrons, and the two across it 1.60 each on average; O3's p orbital along the axis of Vzz holds 1.61 electrons, and the two across it 1.68 each on average. These counts move charge from anions to cations, so they compare only between sites with like neighbours, and to about 0.03 electron. In our tests an imbalance of under 0.2 electron followed the gradient poorly."]}, "run_times": {"this_property": ["r²SCAN single point with electric field gradients (12 atoms, 243 k-points): 16 s on 4 vCPUs (Intel Xeon).", "r²SCAN single point (12 atoms, 243 k-points): 21 s on 4 vCPUs (Intel Xeon).", "Together these used 2.5 vCPU-minutes."]}}